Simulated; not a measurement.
{"formula": "Zr2CrB6", "space_group": "P6/mmm", "property": "Bader charges", "method": {"name": "r²SCAN, with Bader's analysis of the density", "program": "our DFT code", "known_error": "In our tests on over 100 crystals, our DFT code's and VASP's mean charges of an element differed by 0.01 e in the median, and by about 0.3 e at most, in perchlorates, where our DFT code's match a calculation with all the electrons."}, "notes": ["A Bader charge is not an oxidation state: in a salt it's usually smaller, and in an alloy it also counts how the atoms share the space.", "Our own script averages the atoms' charges, and gives any maximum of the density on a bond between two like atoms of a non-metal or metalloid to those atoms.", "Electrons between the atoms, as in an electride, count as an atom's unless the density has a maximum there.", "The remaining notes are on the crystal's structure and ground state.", "r²SCAN puts the magnetic metals Cr, Fe and Co too low in energy beside many of their compounds, so one that has been made can seem unstable, most of all where that element is among its competing phases.", "r²SCAN can give a metal moments that are too large, or that the real one lacks, and can choose the wrong order."], "values": {"mean_charges_e": {"Zr": 1.66, "Cr": 1.07, "B": -0.73}, "mean_basin_volumes_Å3": {"Zr": 11.4, "Cr": 9.8, "B": 9.0}}, "structure": {"cell": {"a": 5.383, "c": 3.444}, "sites": [["Zr", "2c", "1/3", "2/3", 0], ["Cr", "1a", 0, 0, 0], ["B", "6k", 0.3276, 0, 0.5]], "relaxed_in": "r²SCAN", "starting_structure": "a guess, made by putting other elements into a known structure and scaling its cell"}, "ground_state": {"method": "r²SCAN", "program": "our DFT code", "energy_above_hull_meV_per_atom": 81, "magnetic_order": "ferromagnetic"}, "run_times": {"this_property": ["Our DFT code, r²SCAN single point with Bader charges (9 atoms, 1,134 k-points, spin-polarised): 40 s on 4 vCPUs (Intel Xeon)."]}}